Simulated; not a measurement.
{"formula": "Ca2AuBi", "space_group": "P4/mmm", "property": "orbital make-up of the electronic states", "method": {"name": "r²SCAN+rVV10, with Löwdin's projections of the states", "program": "our DFT code", "known_error": "In our tests on 61 crystals, our DFT code and VASP agreed within 0.05 eV on a centre and 1 point on a share nine times in ten, but another choice of orbitals often changes a share by 10 to 60% of itself, and typically moves a centre by 0.1 eV, or by 0.3 for an early metal's d and 0.7 for a metal's p."}, "notes": ["Our DFT code projects the states on free atoms' orbitals, made orthogonal by Löwdin's method, and our own script averages over energy, so counts and shares are approximate.", "A shell's centre is the mean energy of the middle 80% of its filled states, over all its element's atoms, and its marks are the means around their 10% and 90% points. Its count includes its share of the bonds, so a formally empty shell has one too.", "Energies are from the Fermi level, and states are counted down to −12 eV, or −17 for Bi 6s and Bi 6p. A shell may have gaps between its marks, so its centre is a mean and needn't be a level. Weight in a distant band can pull a mark far out, and the centre too.", "Densities of states are of both spins, and are converged to about 5%, except beside narrow peaks and in dips. Those at the Fermi level are averaged over about 0.1 eV, so beside a steep edge they take in its tail.", "The rest of the states lies in shells that aren't named, such as most elements' outer s, or in no orbital, as between the atoms. Most metals' empty p shells aren't projected on, so their neighbours' counts and shares take in part of that weight.", "The empty d shell of Ca is projected on for the shares, and not for the counts.", "The d shell of Ca is wide enough to take in part of the neighbours' states, so its weight at the Fermi level can be too high.", "These states are calculated without spin–orbit coupling, which would split Au 5d and Bi 6p."], "values": {"filled_shells": {"Au 5d": {"electrons_per_atom": 9.9, "centre_eV": -4.39, "lower_mark_eV": -4.7, "upper_mark_eV": -3.9}, "Bi 6s": {"electrons_per_atom": 1.8, "centre_eV": -11.03, "lower_mark_eV": -11.5, "upper_mark_eV": -8.6}, "Bi 6p": {"electrons_per_atom": 4.6, "centre_eV": -2.4, "lower_mark_eV": -4.5, "upper_mark_eV": -0.8}}, "states_at_the_fermi_level_per_eV_per_atom": 0.27, "mean_states_per_eV_per_atom_in_ranges_from_the_fermi_level": {"−1.5 to 0 eV": 0.36, "−0.3 to 0 eV": 0.26, "0 to 0.3 eV": 0.3, "0 to 1.5 eV": 0.41}, "shares_at_the_fermi_level_percent": {"Ca 3d": 33, "Bi 6p": 30, "Au 5d": 2, "Bi 6s": 1, "the rest": 34}, "states_at_the_fermi_level_per_eV_per_atom_of_its_element": {"Ca 3d": 0.18, "Au 5d": 0.017, "Bi 6s": 0.014, "Bi 6p": 0.32}}, "structure": {"cell": {"a": 5.3, "c": 3.791}, "sites": [["Ca", "2e", 0, 0.5, 0.5], ["Au", "1a", 0, 0, 0], ["Bi", "1c", 0.5, 0.5, 0]], "relaxed_in": "r²SCAN+rVV10", "starting_structure": "a calculated one from the Open Quantum Materials Database"}, "ground_state": {"method": "r²SCAN+rVV10", "program": "our DFT code", "energy_above_hull_meV_per_atom": 113, "magnetic_order": "none"}, "notes_on_the_results": {"notes": ["Within 1.5 eV of the Fermi level the density of states, per eV and atom and averaged over about 0.1 eV, is highest (0.63) at the upper end of that range. Within 1.5 eV of the Fermi level it is lowest (0.24) at −0.50 eV.", "The remaining notes are on the crystal's structure and ground state.", "Another structure of this formula, one from our own calculations in space group P2_1/m, lies 102 meV per atom below the crystal."]}, "run_times": {"this_property": ["Our DFT code, r²SCAN+rVV10 single point with density of states, 2 runs (4 atoms, 441 k-points, 2,873-point k-mesh for the density of states): 46 to 54 s each on 4 vCPUs (Intel Xeon).", "Of these, the runs added for the analysis of the shells (methods run: r²SCAN+rVV10) used 3.6 vCPU-minutes.", "Of these, the runs added for the analysis of the Fermi level (methods run: r²SCAN+rVV10) used 3.1 vCPU-minutes.", "A calculation may also rest on runs that weren't added for it."]}}